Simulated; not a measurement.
{"formula": "C30H28CuN8O6S2", "space_group": "P-1", "property": "surface energy and band edges", "of": {"face": "(0 1 0)", "terminations": ["S, with H at 0.52 Å beneath it as cut", "2 H, with 2 C at 0.55 Å beneath it as cut"]}, "method": {"name": "r²SCAN+rVV10 on a slab, with HSE06 for the band edges that are marked so", "program": "dft", "known_error": "Magnets with a gap are untested, and on ten faces of other crystals ionisation energies were on average 0.8 eV too low in r²SCAN and 0.4 eV off in HSE06, and up to 1.7 and 1.1 too low."}, "notes": ["The slab was started in the crystal's magnetic order, and no other was tried at the face.", "The band edges are the crystal's own, and leave out the face's states in the gap, which either side may hold.", "Layers, chains or molecules can stay where the learned potential left them, with forces under the limit, so the outer atoms' moves are unsure.", "The moments are sizes, for each element's outermost atoms, however deep those lie. Each is within a sphere whose radius is about 0.4 of its atom's shortest bond, so a change in that bond at the face changes the value by that alone.", "The cut isn't flat, but goes round some atoms.", "The cut breaks 1.2 C–C (1.52 Å) bonds per nm², for the two new faces together.", "The slab's two sides differ, so its energy and stress are their means, and any pair of numbers is in the order of the terminations.", "The slab's atoms weren't shaken in DFT, so any distortion that orders the orbitals at the face may have been missed. In our tests with a U on six faces whose ions have a choice of orbitals, shaking lowered two surface energies, by 12 and 23%.", "The slab is bare and stoichiometric. A learned potential (PET-OMat) chose its cut and starting positions, from which r²SCAN+rVV10 relaxed it, with its middle held. A reconstruction may have been missed.", "The remaining notes are on the crystal's structure and ground state.", "Without a U, the gap in r²SCAN+rVV10 of a compound with moments on an open d shell can be several times too narrow.", "r²SCAN+rVV10 can choose the wrong magnetic order, or give one to a crystal that really has none."], "caution": "Some of these results are doubtful; see the notes after them.", "structure": {"cell": {"a": 7.052, "b": 9.852, "c": 12.492, "alpha": 101.95, "beta": 106.86, "gamma": 106.79}, "sites": [["Cu", "1a", 0, 0, 0], ["C", "2i", 0.0098, 0.9836, 0.2335], ["C", "2i", 0.0237, 0.3352, 0.5238], ["C", "2i", 0.0128, 0.6548, 0.1295], ["C", "2i", 0.0373, 0.5014, 0.9487], ["C", "2i", 0.071, 0.0528, 0.683], ["C", "2i", 0.0761, 0.7057, 0.7173], ["C", "2i", 0.1357, 0.3561, 0.3612], ["C", "2i", 0.1854, 0.3757, 0.4812], ["C", "2i", 0.1862, 0.729, 0.5566], ["C", "2i", 0.2398, 0.7507, 0.6767], ["C", "2i", 0.2903, 0.106, 0.7118], ["C", "2i", 0.3283, 0.0814, 0.9028], ["C", "2i", 0.3435, 0.3121, 0.1403], ["C", "2i", 0.3405, 0.8318, 0.1316], ["C", "2i", 0.4219, 0.1178, 0.8237], ["O", "2i", 0.2468, 0.8726, 0.0516], ["O", "2i", 0.3205, 0.7129, 0.4089], ["O", "2i", 0.47, 0.1304, 0.4181], ["N", "2i", 0.118, 0.0339, 0.8753], ["N", "2i", 0.2236, 0.1876, 0.1125], ["N", "2i", 0.2414, 0.7406, 0.1808], ["N", "2i", 0.3571, 0.7737, 0.5131], ["H", "2i", 0.0393, 0.9622, 0.4035], ["H", "2i", 0.0375, 0.4386, 0.1037], ["H", "2i", 0.0459, 0.3509, 0.7991], ["H", "2i", 0.0586, 0.3533, 0.617], ["H", "2i", 0.0629, 0.2854, 0.922], ["H", "2i", 0.1139, 0.7207, 0.8105], ["H", "2i", 0.1793, 0.0274, 0.2525], ["H", "2i", 0.2103, 0.5605, 0.9808], ["H", "2i", 0.2624, 0.3898, 0.3284], ["H", "2i", 0.35, 0.4235, 0.5428], ["H", "2i", 0.3299, 0.7018, 0.2368], ["H", "2i", 0.3572, 0.1341, 0.6474], ["H", "2i", 0.4058, 0.7996, 0.7356], ["H", "2i", 0.4254, 0.0918, 0.9909], ["S", "2i", 0.4884, 0.5182, 0.8176]], "relaxed_in": "r²SCAN+rVV10", "starting_structure": "a measured one from the Crystallography Open Database", "slab": {"atoms": 225, "thickness_A": 26.8, "surface_cell": {"a": 7.05, "b": 12.44, "gamma": 106.0}}}, "values": {"mean_surface_energy_J_per_m2": null, "ionisation_energy_eV": [5.88, 5.84], "electron_affinity_eV": [4.23, 4.19], "ionisation_energy_hse06_eV": [6.57, 6.5], "electron_affinity_hse06_eV": [3.87, 3.8], "filled_surface_states_above_valence_top_eV": 0.97, "mean_tensile_surface_stress_averaged_over_directions_N_per_m": 0.1, "outer_atoms_move_out_from_slab_middle_A": [{"S": -0.11}, {"H": {"least": 0.04, "greatest": 0.14}}], "moment_within_spheres_of_topmost_atoms_μB": [{"Cu": 0.65}, {"Cu": 0.66}], "their_moment_within_spheres_in_the_crystal_μB": [{"Cu": 0.67}, {"Cu": 0.67}]}, "ground_state": {"method": "r²SCAN+rVV10", "program": "dft", "energy_above_hull_meV_per_atom": 301, "magnetic_order": "ferromagnetic", "kind_of_order_is_decided_in_this_method": false}, "notes_on_the_results": {"notes": ["Relaxed in a learned potential, the crystal would itself distort in this face's cell. That may have lowered the surface energy by up to 0.07 J/m², so it isn't given as a value. The slab's free planes may have distorted too, so its other values are less sure.", "Another cut of this face, which the learned potential puts about as low or lower, wasn't calculated to the end or failed a check.", "The remaining notes are on the crystal's structure and ground state.", "The crystal's relaxation moved far from the starting structure.", "Its volume ends 7% smaller than in the measured structure from which it began. The calculation leaves out thermal and zero-point expansion.", "The magnetic order is undecided, since the lowest states are too close to rank with confidence. The spins lie 7.1 Å or more apart and hardly couple, so they would be paramagnetic at all but the lowest temperatures."]}, "run_times": {"this_property": ["The learned potential PET-OMat, first guess at the structure, which DFT may not use (75 atoms): 40 s on 4 vCPUs (Intel Xeon).", "The learned potential PET-OMat, screening and relaxations of candidate slabs, 6 runs: from 10 s (at most 96 atoms) to 34 min (at most 200 atoms, 10 faces) on 16 vCPUs (AMD EPYC), summing to 62 min.", "r²SCAN+rVV10 single point, 14 runs (spin-polarised): from 25 s (75 atoms, 18 k-points) to 15 min (225 atoms, 12 k-points, cell with vacuum) on 16 vCPUs, summing to 44 min.", "r²SCAN+rVV10 relaxation in a fixed cell, 6 runs (spin-polarised, cell with vacuum): from 4.0 min (150 atoms, 4 k-points, 13 steps) to 25 min (225 atoms, 8 k-points, 16 steps) on 16 vCPUs, summing to 63 min.", "r²SCAN+rVV10 single point with band energies, 4 runs (spin-polarised): from 29 s (75 atoms, 12 k-points, bands at 1 k-point) to 7.5 min (225 atoms, 12 k-points, bands at 17 k-points, cell with vacuum) on 16 vCPUs, summing to 18 min.", "HSE06 single point with band energies (75 atoms, 12 k-points, bands at 3 k-points, spin-polarised): 48 s on 32 vCPUs (AMD EPYC).", "HSE06 single point, 3 runs (150 atoms, spin-polarised, cell with vacuum): from 2.8 min (2 k-points) to 19 min (6 k-points) on 16 vCPUs, summing to 34 min.", "Together these used 59 vCPU-hours.", "These runs were for 3 cuts of its faces together."]}}